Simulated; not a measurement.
{"material": "amorphous As₄₅S₅₅", "family": "infrared chalcogenide glasses", "design": {"base": "S", "second": "As", "second_percent": 45, "third": null, "third_percent": 0, "fourth": null, "fourth_percent": 0}, "nominal_atomic_percent": {"As": 45.0, "S": 55.0}, "method": "One cell of this glass, which learned potentials quenched from the melt and DFT then relaxed. One cell's values scatter about the glass's. The melts were cooled under a load, which was chosen to bring six trial glasses near their measured densities. So fast a quench leaves more disorder than a real glass has, and the composition may really crystallise or unmix. VASP then calculated the cells in r²SCAN+rVV10 at one k-point, without spin. A cell counts as relaxed if no force is over 0.15 eV/Å. A learned potential proposes how the ions follow a strain or a field, and directions in which it slides are pinned. That can leave one cell's modulus a fifth too high. The moduli are Voigt's averages, an upper bound. Neighbours are counted within 0.4 Å of the sum of their covalent radii but not across four-membered rings, and their means are over the atoms. The mean bond length averages each kind of bond's median. The formation energy is from the elements' crystals and molecules, whose runs had their own cutoff and k-meshes, with no correction. The electrons' responses are plain r²SCAN's. The spectrum is of independent electrons on a finer mesh, with the empty bands raised by HSE06's shift. Tauc's line is fitted where α is 100,000 to 400,000 per cm. The index is at 1550 nm, from that spectrum alone. The index leaves out the defects' absorption, below the Tauc gap or under 0.25 eV in r²SCAN. A nearly gapless cell's index can be a fifth from the others'.", "check_against_measurements": {"summary": "Against measurements on chalcogenide films and glasses, this method's mean error, and its root-mean-square error in a change, were: density 3% low and 4% (32 cases, and 1 with no value); Young's modulus 14% low and 20% (32 cases); index 7% high and 11% (18 cases); dielectric constant κ 4% high and 24% (8 cases, and 2 with no value); Tauc gap 22% low and 29% (27 cases). Over amorphous materials of all sorts, they were 1% high and 2% for 50 bond lengths, and 1% high and 13% for 53 coordination numbers. Between like materials the Tauc gap did no better than predicting no change. There were too few cases to judge dielectric constant κ. No formation energy or thermal conductivity was compared.", "properties": {"density": {"bar": "met", "least_change_taken_as_resolved": "10%"}, "Young's modulus": {"bar": "missed, with an error in a change of 20%, against a bar of 13% and 44% for predicting no change", "least_change_taken_as_resolved": "22%"}, "refractive index": {"bar": "missed, with an error in a change of 11%, against a bar of 3.5% and 22% for predicting no change", "least_change_taken_as_resolved": "13%"}, "mean bond length": {"bar": "missed, with an error in a change of 2.7% among films, against a bar of 2% and 22% for predicting no change", "least_change_taken_as_resolved": "4%"}, "mean coordination number": {"bar": "missed, with an error in a change of 13% (15% among films), against a bar of 10% and 69% for predicting no change", "least_change_taken_as_resolved": "17%"}}, "failed": {"Tauc gap, between like materials": "an error in a change of 29%, against a bar of 9% and 24% for predicting no change"}}, "atoms_in_the_cell": {"As": 44, "S": 54}, "density_g_per_cm3": 3.226, "youngs_modulus_gpa": 16.182, "mean_coordination": 2.449, "mean_bond_length_angstrom": 2.307, "formation_energy_ev_per_atom": -0.068, "bulk_modulus_gpa": 12.865, "shear_modulus_gpa": 6.27, "failures": [], "structure_from_the_learned_potential": {"cubic_cell_side_angstrom": 13.606, "positions_angstrom": {"As": [[6.091, 13.346, 8.913], [10.454, 1.598, 0.623], [4.585, 7.882, 0.375], [4.828, 9.494, 5.222], [8.265, 6.09, 8.673], [3.512, 0.128, 7.18], [10.618, 11.773, 3.708], [11.436, 9.535, 11.032], [3.34, 4.213, 4.019], [5.272, 5.266, 10.032], [7.271, 10.585, 2.844], [9.453, 9.3, 8.12], [6.588, 2.317, 2.542], [0.485, 11.356, 3.141], [11.327, 3.433, 11.098], [10.878, 2.283, 6.033], [1.065, 10.196, 9.78], [1.787, 0.863, 3.714], [8.624, 12.627, 0.328], [8.785, 6.768, 2.786], [0.514, 1.627, 6.908], [1.804, 6.059, 7.685], [0.234, 8.093, 0.232], [4.825, 11.32, 11.402], [6.769, 8.781, 13.081], [2.514, 3.346, 12.579], [10.625, 5.029, 0.456], [13.293, 6.919, 8.662], [0.763, 0.996, 0.758], [11.194, 7.222, 4.881], [12.364, 11.093, 9.27], [0.733, 6.27, 5.399], [2.573, 10.48, 0.134], [11.663, 8.275, 1.443], [1.448, 9.709, 7.376], [10.369, 13.597, 10.767], [8.493, 0.339, 5.173], [1.802, 9.267, 3.734], [8.322, 10.91, 9.723], [5.773, 2.479, 5.612], [5.66, 7.076, 4.885], [1.984, 3.198, 9.604], [7.273, 6.422, 10.963], [6.105, 4.454, 13.292]], "S": [[10.191, 2.062, 9.744], [3.606, 6.492, 4.186], [4.71, 1.514, 8.553], [12.378, 10.459, 4.363], [3.794, 3.475, 6.122], [2.925, 7.985, 7.623], [10.48, 8.012, 9.678], [9.496, 10.563, 11.603], [2.961, 12.214, 12.332], [10.866, 12.982, 0.689], [8.908, 1.69, 6.964], [1.122, 3.23, 0.772], [13.12, 8.592, 7.164], [1.511, 0.069, 8.255], [5.918, 10.861, 13.367], [12.169, 0.511, 6.715], [11.986, 1.821, 12.549], [13.303, 1.06, 2.775], [9.418, 9.926, 3.013], [5.695, 3.398, 11.301], [1.106, 4.306, 4.334], [6.495, 4.802, 8.126], [4.414, 11.915, 8.215], [0.324, 10.316, 13.383], [1.524, 12.504, 4.809], [6.573, 7.278, 2.794], [10.451, 7.192, 13.422], [6.703, 10.731, 5.051], [5.908, 13.322, 11.167], [1.422, 4.772, 11.135], [6.468, 8.501, 10.845], [2.647, 0.129, 1.751], [7.685, 12.824, 2.427], [5.013, 2.942, 1.01], [4.319, 5.877, 12.962], [8.821, 4.695, 1.815], [9.508, 4.215, 12.253], [7.584, 8.044, 7.766], [9.708, 12.085, 5.752], [3.875, 10.045, 3.245], [12.231, 5.509, 5.915], [10.078, 1.488, 4.03], [3.253, 8.79, 12.378], [5.137, 1.137, 3.855], [6.596, 3.988, 4.121], [12.041, 6.54, 2.835], [1.873, 1.605, 11.247], [8.382, 1.201, 13.329], [9.164, 6.19, 4.931], [1.641, 7.828, 1.953], [13.563, 3.142, 8.543], [0.57, 8.095, 10.379], [12.559, 12.913, 10.555], [9.499, 12.664, 8.89]]}}, "structure_relaxed_by_dft": {"cubic_cell_side_angstrom": 13.73, "positions_angstrom": {"As": [[6.067, 13.385, 8.939], [10.397, 1.578, 0.601], [4.628, 7.972, 0.33], [4.839, 9.571, 5.218], [8.489, 6.157, 8.852], [3.485, 0.141, 7.14], [10.739, 11.86, 3.842], [11.483, 9.669, 11.192], [3.411, 4.368, 4.115], [5.524, 5.317, 10.204], [7.385, 10.696, 2.941], [9.518, 9.406, 8.268], [6.62, 2.444, 2.601], [0.444, 11.469, 3.123], [11.473, 3.353, 11.331], [10.985, 2.214, 5.967], [1.011, 10.212, 9.937], [1.805, 0.868, 3.645], [8.784, 12.579, 0.544], [8.867, 6.86, 2.738], [0.466, 1.658, 6.968], [1.7, 6.147, 7.78], [0.249, 8.14, 0.264], [4.803, 11.423, 11.476], [6.821, 8.883, 13.17], [2.597, 3.354, 12.613], [10.732, 5.045, 0.493], [13.296, 6.984, 8.721], [0.838, 1.011, 0.658], [11.303, 7.325, 4.829], [12.451, 11.187, 9.411], [0.692, 6.364, 5.469], [2.581, 10.534, 0.084], [11.738, 8.32, 1.375], [1.336, 9.81, 7.52], [10.516, 13.714, 10.916], [8.551, 0.261, 5.31], [1.832, 9.433, 3.748], [8.396, 11.093, 9.83], [5.898, 2.755, 5.712], [5.739, 7.181, 4.826], [1.992, 3.151, 9.59], [7.496, 6.511, 11.166], [6.136, 4.525, 13.467]], "S": [[10.38, 2.06, 9.862], [3.649, 6.652, 4.211], [4.839, 1.502, 8.395], [12.542, 10.526, 4.396], [3.924, 3.762, 6.245], [2.822, 8.09, 7.677], [10.521, 8.133, 9.865], [9.534, 10.707, 11.722], [2.913, 12.281, 12.406], [10.97, 13.118, 0.911], [9.058, 1.721, 7.009], [1.154, 3.264, 0.662], [13.138, 8.699, 7.258], [1.528, 0.116, 8.29], [6.027, 11.005, 13.376], [12.278, 0.478, 6.742], [12.025, 1.633, 12.716], [13.464, 1.052, 2.663], [9.545, 10.025, 3.089], [5.773, 3.428, 11.498], [1.167, 4.424, 4.377], [6.823, 4.738, 8.368], [4.374, 12.034, 8.155], [0.31, 10.354, 13.488], [1.495, 12.656, 4.768], [6.645, 7.387, 2.738], [10.529, 7.186, 13.498], [6.753, 10.756, 5.124], [5.706, 13.487, 11.182], [1.672, 4.828, 11.082], [6.548, 8.542, 10.952], [2.696, 0.106, 1.705], [7.797, 12.937, 2.626], [5.023, 3.045, 1.065], [4.376, 5.959, 13.023], [8.919, 4.752, 1.863], [9.61, 4.04, 12.499], [7.71, 8.062, 7.882], [9.804, 12.119, 5.882], [3.916, 10.209, 3.256], [12.302, 5.582, 5.872], [10.1, 1.318, 4.036], [3.297, 8.857, 12.443], [5.228, 1.313, 4.027], [6.645, 4.184, 4.093], [12.102, 6.588, 2.78], [1.92, 1.619, 11.285], [8.409, 0.934, 13.413], [9.21, 6.399, 4.912], [1.638, 7.946, 2.013], [13.618, 3.092, 8.666], [0.433, 8.109, 10.497], [12.695, 12.956, 10.761], [9.649, 12.799, 9.003]]}}, "run_times": ["melt and quench on a learned NEP in LAMMPS, and an anneal on PET-MAD-S 1.6, 6 runs (98 to 102 atoms): 1,217 to 1,537 s each on 4 vCPUs (AMD EPYC).", "r²SCAN+rVV10 relaxation in VASP, 6 runs (98 to 102 atoms): 311 to 1,939 s each on 16 vCPUs (AMD EPYC, Intel Xeon).", "r²SCAN response to a field in VASP, 4 runs (98 to 102 atoms): 1,039 to 4,708 s each on 16 vCPUs (AMD EPYC, Intel Xeon).", "r²SCAN+rVV10 force constants in VASP, 4 runs (98 to 102 atoms): 478 to 748 s each on 16 vCPUs (AMD EPYC, Intel Xeon).", "r²SCAN+rVV10 elastic constants in VASP, 5 runs (98 to 102 atoms): 613 to 1,278 s each on 16 vCPUs (Intel Xeon).", "HSE06 levels in VASP, 4 runs (98 to 102 atoms): 133 to 203 s each on 16 vCPUs (AMD EPYC, Intel Xeon).", "r²SCAN optical spectrum in VASP, 4 runs (98 to 102 atoms): 396 to 467 s each on 16 vCPUs (Intel Xeon).", "r²SCAN+rVV10 elastic constants in VASP, with no result: 1,058 s on 16 vCPUs (AMD EPYC)."]}